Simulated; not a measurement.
{"formula": "Zr3CN2", "space_group": "C2/c", "property": "relaxed structure and formation energy", "method": {"name": "r²SCAN", "program": "dft", "known_error": "On compounds other than oxides and halides in our tests, it missed measured formation enthalpies by 0.06 eV per atom and volumes by 1.6% on average. Its competing phases and elements may have used any of our builds. Put on one zero, their energies agreed within 0.13 meV per atom in nine of ten, but about one magnetic run in fifty ended in another state."}, "notes": ["A learned potential took the relaxation's first steps, and DFT finished it. No distortion of lower symmetry was looked for, except any that an order of spins or orbitals brings, so the crystal may be unstable against one.", "The hull is built from a list of measured and predicted phases of these elements, in the same method. Most of those were relaxed by a learned potential and then loosely by DFT, which in a few left the potential's cell as it was.", "In our tests the cohesive energies of 22 transition metals missed by 0.4 eV per atom on average, and a compound carries its elements' errors in proportion.", "The states at the Fermi level are averaged over about 0.1 eV.", "A label such as Zr1 counts that element's sites, in the structure's order.", "The formation energy is relative to ω-Zr (lower in r²SCAN than its usual form), graphite and N₂ molecules."], "structure": {"cell": {"a": 5.673, "b": 9.817, "c": 5.673, "beta": 109.59}, "sites": [["Zr", "4c", 0.25, 0.25, 0], ["Zr", "8f", 0.2464, 0.0819, 0.5029], ["C", "4e", 0, 0.9173, 0.25], ["N", "4e", 0, 0.2489, 0.25], ["N", "4e", 0, 0.5833, 0.25]], "relaxed_in": "r²SCAN", "before_relaxation": {"source": "a calculated one from the Alexandria database", "space_group": "C2/c", "cell": {"a": 5.704, "b": 9.863, "c": 5.712, "beta": 109.67}, "sites": [["Zr", "4c", 0.25, 0.25, 0], ["Zr", "8f", 0.2467, 0.0819, 0.5033], ["C", "4e", 0, 0.9175, 0.25], ["N", "4e", 0, 0.2489, 0.25], ["N", "4e", 0, 0.5832, 0.25]]}}, "values": {"formation_energy_eV_per_atom": -1.676, "energy_above_hull_meV_per_atom": 0, "cohesive_energy_eV_per_atom": 7.39, "band_gap_eV": 0.0, "states_at_fermi_level_per_eV_per_atom": 0.27, "unenhanced_sommerfeld_coefficient_mJ_per_K2_per_mol_of_atoms": 0.64, "density_g_per_cm3": 7.0, "volume_Å3_per_atom": 12.4, "magnetic_order": "none", "dimensions_of_bonding": 3, "is_polar": false, "nearest_neighbours_Å": {"Zr–C": 2.29, "Zr–N": 2.3}, "neighbours": {"Zr1": "4 N (2 at 2.31 and 2 at 2.32 Å), 2 C at 2.32 Å and 12 Zr (6 at 3.26, 2 at 3.27 and 4 at 3.30 Å) [ZrN₄C₂ octahedron]", "Zr2": "2 C at 2.29 and 2.30 Å, 4 N at 2.30 to 2.35 Å and 12 Zr at 3.22 to 3.31 Å [ZrC₂N₄ octahedron]", "C": "6 Zr (2 at 2.29, 2 at 2.30 and 2 at 2.32 Å)", "N1": "6 Zr (2 at 2.31, 2 at 2.32 and 2 at 2.33 Å)", "N2": "6 Zr (2 at 2.30, 2 at 2.31 and 2 at 2.35 Å)"}, "lowest_mixture_of_other_formulas": [{"formula": "Zr2CN", "space_group": "I4_1/amd", "share_of_atoms": 0.667, "formation_energy_eV_per_atom": -1.534, "structure_is_from": "our own calculations"}, {"formula": "ZrN", "space_group": "P6_3/mmc", "share_of_atoms": 0.333, "formation_energy_eV_per_atom": -1.953, "structure_is_from": "our own calculations"}], "energy_above_that_mixture_meV_per_atom": -3}, "notes_on_the_results": {"notes": ["Through its 2 C and 4 N, each Zr shares edges with 12 Zr, and corners with 6 Zr (Zr–C/N–Zr 178 to 180°).", "The ZrN in the mixture lies 16 meV per atom below a measured form, which is in space group Fm-3m (COD 1538058).", "Another structure of this formula, one from Alexandria in space group Immm, lies 1 meV per atom above the crystal, which counts as a tie, and has nearly the same volume.", "No lower state came from starting with parallel spins."]}, "run_times": {"relaxation_and_ground_state": ["The learned potential PET-MAD, first guess at the structure, which DFT may not use (12 atoms): 12 s on 4 vCPUs (AMD EPYC).", "r²SCAN single point, 2 runs (12 atoms): 9 s (4×4×4 k-mesh, spin-polarised) and 15 s (6×6×6 k-mesh, light settings) on 4 vCPUs (AMD EPYC).", "r²SCAN single point, 3 runs (12 atoms): from 7 s (6×6×6 k-mesh, spin-polarised, light settings) to 9 s (576 k-points) on 16 vCPUs (AMD EPYC), summing to 25 s.", "r²SCAN relaxation, 2 runs (12 atoms, 5 steps): 11 s (294 k-points) and 20 s (576 k-points) on 16 vCPUs (AMD EPYC).", "r²SCAN single point with band energies (12 atoms, 288 k-points, bands at 454 k-points): 20 s on 16 vCPUs (AMD EPYC).", "Together these used 23 vCPU-minutes."]}}